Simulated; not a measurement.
{"formula": "ScMnPd2", "space_group": "P4/mmm", "property": "electric field gradients and quadrupole couplings", "method": {"name": "r²SCAN", "program": "our DFT code", "known_error": "In our tests on 74 crystals, none a known magnet or with a U, 83 quadrupole couplings lay typically 10% from the measured ones, but small ones can be far off, and in four salts with nearly degenerate d orbitals Fe's Mössbauer splittings were mostly 1.6 to 3 times too large."}, "notes": ["The gradients are for atoms at rest. Vzz is the tensor's principal value of largest size. A coupling is the size of eQVzz/h, for the isotope's tabulated quadrupole moment Q (Stone, IAEA, INDC(NDS)-0833, 2021).", "The gradient at Pd is what is left of large parts that cancel. In our repeats of gradients over 0.3 × 10²¹ V/m² that passed our other checks, our DFT code's and VASP's sizes differed by over a quarter at 3 of 36 sites of Pd and 12 of 55 of Pt.", "The gradients are those of the magnetic state, whose order, uneven filling of the orbitals or slight distortion can give a site a gradient or an asymmetry that the structure's symmetry forbids. Where it makes a site's atoms differ, the largest is given. An NQR line leaves out the hyperfine field of that order, which would split it.", "The remaining notes are on the crystal's structure and ground state.", "r²SCAN can give a metal moments that are too large, or that the real one lacks, and can choose the wrong order."], "caution": "Some of these results are doubtful; see the notes after them.", "values": {"sites": {"Sc": {"Vzz_1e21_V_per_m2": -1.03, "asymmetry": 0.0, "Vzz_axis": "along c", "isotope": "45Sc", "quadrupole_coupling_size_MHz": 5.49, "highest_NQR_line_MHz": 1.18}, "Mn": {"Vzz_1e21_V_per_m2": -1.94, "asymmetry": 0.0, "isotope": "55Mn", "quadrupole_coupling_size_MHz": 15.5, "highest_NQR_line_MHz": 4.65}, "Pd": {"Vzz_1e21_V_per_m2": -7.01, "asymmetry": 0.06, "isotope": "105Pd", "quadrupole_coupling_size_MHz": 112, "highest_NQR_line_MHz": 33.5}}}, "structure": {"cell": {"a": 4.27, "c": 3.535}, "sites": [["Sc", "1a", 0, 0, 0], ["Mn", "1c", 0.5, 0.5, 0], ["Pd", "2e", 0, 0.5, 0.5]], "relaxed_in": "r²SCAN", "starting_structure": "a calculated one from the Alexandria database"}, "ground_state": {"method": "r²SCAN", "program": "our DFT code", "energy_above_hull_meV_per_atom": 14, "magnetic_order": "antiferromagnetic"}, "notes_on_the_results": {"notes": ["At Mn and Pd, a coarser mesh of k-points may change the gradient by up to a quarter, or by 0.04 × 10²¹ V/m² where it is small."]}, "run_times": {"this_property": ["Our DFT code, r²SCAN single point with electric field gradients, 2 runs (8 atoms, spin-polarised): 42 s (1,408 k-points) and 57 s (3,000 k-points) on 16 vCPUs."]}}